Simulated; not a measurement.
{"series": "on bare Al(111): SiL₄ dissociates at its bond to L", "what_changes": "the ligand L", "about": "These values are gathered from the members' own records, and the series may have further members that aren't given here. A pair of members is compared in the methods that have both. The methods disagree on it if two put it in opposite orders, each by more than any stated margin, and it's otherwise too close to tell if one is within that margin. Signs are counted likewise. A percentage is null where the mean size is within the margin. Agreement between methods doesn't show that they're right.", "quantities": [{"quantity": "the barrier from the lowest earlier minimum on the surface to the saddle, in eV", "methods_and_checks": ["Plane-wave PAW DFT on slabs in the DFT code, with no zero-point terms. A learned potential proposed the structures, r²SCAN+rVV10 converged them, and any other method is a single point on those. This sort of step missed our check against measurements. Against 10 barriers from the gas to the dissociation of H₂, CH₄ and NH₃ on elemental metals, derived from experiments, r²SCAN+rVV10 was off by 0.34 eV on average (55% of their mean size), and too low in 9. Of 24 differences over 0.3 eV between those cases, r²SCAN+rVV10 had the right sign in 24, and was off by 0.26 eV (35%) on average. Most of the references are for a rigid face, where ours relaxes. That of H₂ on Ru is on the way in from the gas, where ours is a later saddle. No precursor was checked. RPBE has no dispersion term, so can put a state that dispersion binds, as it does a large adsorbed molecule, far too high. The methods' agreement is therefore also counted without it."], "members": [{"member": "Cl", "r²SCAN+rVV10": 0.92, "rev-vdW-DF2": 0.69, "RPBE": 1.06}, {"member": "H", "note": "Its own record lists a doubt.", "r²SCAN+rVV10": 0.68, "rev-vdW-DF2": 0.72, "RPBE": 0.88}], "agreement": {"margin": 0.03, "all methods but RPBE": {"on_each_member's_sign": {"agree": 2, "disagree": 0}, "on_each_pair's_order": {"agree": 0, "disagree": 0, "too_close_to_tell": 1}}, "all methods": {"on_each_member's_sign": {"agree": 2, "disagree": 0}, "on_each_pair's_order": {"agree": 0, "disagree": 0, "too_close_to_tell": 1}}, "rev-vdW-DF2 against r²SCAN+rVV10": {"on_each_member's_sign": {"agree": 2, "disagree": 0}, "on_each_pair's_order": {"agree": 0, "disagree": 0, "too_close_to_tell": 1}, "mean_difference": -0.095, "mean_absolute_difference_as_percent_of_the_mean_size": 16.9, "mean_absolute_difference_in_changes_between_members_as_percent_of_their_mean_size": 112.5}, "RPBE against r²SCAN+rVV10": {"on_each_member's_sign": {"agree": 2, "disagree": 0}, "on_each_pair's_order": {"agree": 1, "disagree": 0}, "mean_difference": 0.17, "mean_absolute_difference_as_percent_of_the_mean_size": 21.2, "mean_absolute_difference_in_changes_between_members_as_percent_of_their_mean_size": 25.0}}}, {"quantity": "the largest rise on the whole way from the reactants to the products, any desorption included, in eV", "methods_and_checks": ["Plane-wave PAW DFT on slabs in the DFT code, with no zero-point terms. A learned potential proposed the structures, r²SCAN+rVV10 converged them, and any other method is a single point on those. This sort of step missed our check against measurements. Against 10 barriers from the gas to the dissociation of H₂, CH₄ and NH₃ on elemental metals, derived from experiments, r²SCAN+rVV10 was off by 0.34 eV on average (55% of their mean size), and too low in 9. Of 24 differences over 0.3 eV between those cases, r²SCAN+rVV10 had the right sign in 24, and was off by 0.26 eV (35%) on average. Most of the references are for a rigid face, where ours relaxes. That of H₂ on Ru is on the way in from the gas, where ours is a later saddle. No precursor was checked. RPBE has no dispersion term, so can put a state that dispersion binds, as it does a large adsorbed molecule, far too high. The methods' agreement is therefore also counted without it."], "members": [{"member": "Cl", "r²SCAN+rVV10": 0.92, "rev-vdW-DF2": 0.69, "RPBE": 1.23}, {"member": "H", "note": "Its own record lists a doubt.", "r²SCAN+rVV10": 0.68, "rev-vdW-DF2": 0.72, "RPBE": 0.96}], "agreement": {"margin": 0.03, "all methods but RPBE": {"on_each_member's_sign": {"agree": 2, "disagree": 0}, "on_each_pair's_order": {"agree": 0, "disagree": 0, "too_close_to_tell": 1}}, "all methods": {"on_each_member's_sign": {"agree": 2, "disagree": 0}, "on_each_pair's_order": {"agree": 0, "disagree": 0, "too_close_to_tell": 1}}, "rev-vdW-DF2 against r²SCAN+rVV10": {"on_each_member's_sign": {"agree": 2, "disagree": 0}, "on_each_pair's_order": {"agree": 0, "disagree": 0, "too_close_to_tell": 1}, "mean_difference": -0.095, "mean_absolute_difference_as_percent_of_the_mean_size": 16.9, "mean_absolute_difference_in_changes_between_members_as_percent_of_their_mean_size": 112.5}, "RPBE against r²SCAN+rVV10": {"on_each_member's_sign": {"agree": 2, "disagree": 0}, "on_each_pair's_order": {"agree": 1, "disagree": 0}, "mean_difference": 0.295, "mean_absolute_difference_as_percent_of_the_mean_size": 36.9, "mean_absolute_difference_in_changes_between_members_as_percent_of_their_mean_size": 12.5}}}, {"quantity": "the saddle's energy from the gas, in eV", "methods_and_checks": ["Plane-wave PAW DFT on slabs in the DFT code, with no zero-point terms. A learned potential proposed the structures, r²SCAN+rVV10 converged them, and any other method is a single point on those. This sort of step missed our check against measurements. Against 10 barriers from the gas to the dissociation of H₂, CH₄ and NH₃ on elemental metals, derived from experiments, r²SCAN+rVV10 was off by 0.34 eV on average (55% of their mean size), and too low in 9. Of 24 differences over 0.3 eV between those cases, r²SCAN+rVV10 had the right sign in 24, and was off by 0.26 eV (35%) on average. Most of the references are for a rigid face, where ours relaxes. That of H₂ on Ru is on the way in from the gas, where ours is a later saddle. No precursor was checked. RPBE has no dispersion term, so can put a state that dispersion binds, as it does a large adsorbed molecule, far too high. The methods' agreement is therefore also counted without it."], "members": [{"member": "Cl", "r²SCAN+rVV10": 0.56, "rev-vdW-DF2": 0.32, "RPBE": 1.23}, {"member": "H", "note": "Its own record lists a doubt.", "r²SCAN+rVV10": 0.5, "rev-vdW-DF2": 0.52, "RPBE": 0.96}], "agreement": {"margin": 0.03, "all methods but RPBE": {"on_each_member's_sign": {"agree": 2, "disagree": 0}, "on_each_pair's_order": {"agree": 0, "disagree": 1}}, "all methods": {"on_each_member's_sign": {"agree": 2, "disagree": 0}, "on_each_pair's_order": {"agree": 0, "disagree": 1}}, "rev-vdW-DF2 against r²SCAN+rVV10": {"on_each_member's_sign": {"agree": 2, "disagree": 0}, "on_each_pair's_order": {"agree": 0, "disagree": 1}, "mean_difference": -0.11, "mean_absolute_difference_as_percent_of_the_mean_size": 24.5, "mean_absolute_difference_in_changes_between_members_as_percent_of_their_mean_size": 433.3}, "RPBE against r²SCAN+rVV10": {"on_each_member's_sign": {"agree": 2, "disagree": 0}, "on_each_pair's_order": {"agree": 1, "disagree": 0}, "mean_difference": 0.565, "mean_absolute_difference_as_percent_of_the_mean_size": 106.6, "mean_absolute_difference_in_changes_between_members_as_percent_of_their_mean_size": 350.0}}}, {"quantity": "the adsorption energy, in eV", "methods_and_checks": ["Plane-wave PAW DFT on slabs in the DFT code, with no zero-point terms. A learned potential proposed the structures, r²SCAN+rVV10 converged them, and any other method is a single point on those. This sort of step missed our check against measurements. Against 10 barriers from the gas to the dissociation of H₂, CH₄ and NH₃ on elemental metals, derived from experiments, r²SCAN+rVV10 was off by 0.34 eV on average (55% of their mean size), and too low in 9. Of 24 differences over 0.3 eV between those cases, r²SCAN+rVV10 had the right sign in 24, and was off by 0.26 eV (35%) on average. Most of the references are for a rigid face, where ours relaxes. That of H₂ on Ru is on the way in from the gas, where ours is a later saddle. No precursor was checked. RPBE has no dispersion term, so can put a state that dispersion binds, as it does a large adsorbed molecule, far too high. The methods' agreement is therefore also counted without it."], "members": [{"member": "Cl", "r²SCAN+rVV10": -0.36, "rev-vdW-DF2": -0.37, "RPBE": 0.17}, {"member": "H", "note": "Its own record lists a doubt.", "r²SCAN+rVV10": -0.19, "rev-vdW-DF2": -0.2, "RPBE": 0.08}], "agreement": {"margin": 0.03, "all methods but RPBE": {"on_each_member's_sign": {"agree": 2, "disagree": 0}, "on_each_pair's_order": {"agree": 1, "disagree": 0}}, "all methods": {"on_each_member's_sign": {"agree": 0, "disagree": 2}, "on_each_pair's_order": {"agree": 0, "disagree": 1}}, "rev-vdW-DF2 against r²SCAN+rVV10": {"on_each_member's_sign": {"agree": 2, "disagree": 0}, "on_each_pair's_order": {"agree": 1, "disagree": 0}, "mean_difference": -0.01, "mean_absolute_difference_as_percent_of_the_mean_size": 3.6, "mean_absolute_difference_in_changes_between_members_as_percent_of_their_mean_size": 0.0}, "RPBE against r²SCAN+rVV10": {"on_each_member's_sign": {"agree": 0, "disagree": 2}, "on_each_pair's_order": {"agree": 0, "disagree": 1}, "mean_difference": 0.4, "mean_absolute_difference_as_percent_of_the_mean_size": 145.5, "mean_absolute_difference_in_changes_between_members_as_percent_of_their_mean_size": 152.9}}}, {"quantity": "the reaction energy, in eV", "methods_and_checks": ["Plane-wave PAW DFT on slabs in the DFT code, with no zero-point terms. A learned potential proposed the structures, r²SCAN+rVV10 converged them, and any other method is a single point on those. This sort of step missed our check against measurements. Against 10 barriers from the gas to the dissociation of H₂, CH₄ and NH₃ on elemental metals, derived from experiments, r²SCAN+rVV10 was off by 0.34 eV on average (55% of their mean size), and too low in 9. Of 24 differences over 0.3 eV between those cases, r²SCAN+rVV10 had the right sign in 24, and was off by 0.26 eV (35%) on average. Most of the references are for a rigid face, where ours relaxes. That of H₂ on Ru is on the way in from the gas, where ours is a later saddle. No precursor was checked. RPBE has no dispersion term, so can put a state that dispersion binds, as it does a large adsorbed molecule, far too high. The methods' agreement is therefore also counted without it."], "members": [{"member": "Cl", "r²SCAN+rVV10": -1.06, "rev-vdW-DF2": -1.23, "RPBE": -0.31}, {"member": "H", "note": "Its own record lists a doubt.", "r²SCAN+rVV10": 0.17, "rev-vdW-DF2": 0.11, "RPBE": 0.57}], "agreement": {"margin": 0.03, "all methods but RPBE": {"on_each_member's_sign": {"agree": 2, "disagree": 0}, "on_each_pair's_order": {"agree": 1, "disagree": 0}}, "all methods": {"on_each_member's_sign": {"agree": 2, "disagree": 0}, "on_each_pair's_order": {"agree": 1, "disagree": 0}}, "rev-vdW-DF2 against r²SCAN+rVV10": {"on_each_member's_sign": {"agree": 2, "disagree": 0}, "on_each_pair's_order": {"agree": 1, "disagree": 0}, "mean_difference": -0.115, "mean_absolute_difference_as_percent_of_the_mean_size": 18.7, "mean_absolute_difference_in_changes_between_members_as_percent_of_their_mean_size": 8.9}, "RPBE against r²SCAN+rVV10": {"on_each_member's_sign": {"agree": 2, "disagree": 0}, "on_each_pair's_order": {"agree": 1, "disagree": 0}, "mean_difference": 0.575, "mean_absolute_difference_as_percent_of_the_mean_size": 93.5, "mean_absolute_difference_in_changes_between_members_as_percent_of_their_mean_size": 28.5}}}]}